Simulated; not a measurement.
{"formula": "Sr12Zn5In", "space_group": "Immm", "property": "electric field gradients and quadrupole couplings", "method": {"name": "r²SCAN", "program": "dft", "known_error": "These runs use the DFT code's usual PAW data, as the ground state did."}, "notes": ["The gradients are for atoms at rest. Vzz is the tensor's principal value of largest size. A coupling is the size of eQVzz/h, for the isotope's tabulated quadrupole moment Q (Stone, IAEA, INDC(NDS)-0833, 2021). A site's number counts its element's sites in the structure's order.", "Spin–orbit coupling is left out, which can move the gradients at and beside In. In our tests it moved some heavy elements' by next to nothing, and Bi's in Bi₂Se₃ by over half.", "The gradients are those of the magnetic state, whose order, uneven filling of the orbitals or slight distortion can give a site a gradient or an asymmetry that the structure's symmetry forbids. Where it makes a site's atoms differ, the largest is given. An NQR line leaves out the hyperfine field of that order, which would split it.", "The remaining notes are on the crystal's structure and ground state.", "r²SCAN can give a metal moments that are too large, or that the real one lacks, and can choose the wrong order."], "caution": "Some of these results are doubtful; see the notes after them.", "values": {"sites": {"Sr1": {"Vzz_1e21_V_per_m2": -5.15, "asymmetry": 0.85, "isotope": "87Sr", "quadrupole_coupling_size_MHz": 38.0, "highest_NQR_line_MHz": 5.94}, "Sr2": {"Vzz_1e21_V_per_m2": -1.41, "asymmetry": 0.01, "isotope": "87Sr", "quadrupole_coupling_size_MHz": 10.4, "highest_NQR_line_MHz": 1.73}, "Sr3": {"Vzz_1e21_V_per_m2": -4.62, "asymmetry": 0.35, "isotope": "87Sr", "quadrupole_coupling_size_MHz": 34.1, "highest_NQR_line_MHz": 5.62}, "Zn1": {"Vzz_1e21_V_per_m2": 2.69, "asymmetry": 0.81, "isotope": "67Zn", "quadrupole_coupling_size_MHz": 7.94, "highest_NQR_line_MHz": 2.17}, "Zn2": {"Vzz_1e21_V_per_m2": -1.4, "asymmetry": 0.38, "isotope": "67Zn", "quadrupole_coupling_size_MHz": 4.13, "highest_NQR_line_MHz": 1.21}, "Zn3": {"Vzz_1e21_V_per_m2": 2.5, "asymmetry": 0.08, "isotope": "67Zn", "quadrupole_coupling_size_MHz": 7.37, "highest_NQR_line_MHz": 2.21}, "In": {"Vzz_1e21_V_per_m2": -3.76, "asymmetry": 0.77, "Vzz_axis": "along c", "isotope": "115In", "quadrupole_coupling_size_MHz": 70.3, "highest_NQR_line_MHz": 11.1}}}, "structure": {"cell": {"a": 10.62, "b": 11.222, "c": 11.609}, "sites": [["Sr", "8l", 0, 0.1839, 0.2452], ["Sr", "8m", 0.3097, 0, 0.3351], ["Sr", "8n", 0.2749, 0.1766, 0], ["Zn", "2a", 0, 0, 0], ["Zn", "4g", 0, 0.338, 0], ["Zn", "4j", 0.5, 0, 0.1093], ["In", "2c", 0.5, 0.5, 0]], "relaxed_in": "r²SCAN", "starting_structure": "a calculated one from the Alexandria database"}, "ground_state": {"method": "r²SCAN", "program": "dft", "energy_above_hull_meV_per_atom": null, "magnetic_order": "ferromagnetic", "kind_of_order_is_decided_in_this_method": false}, "notes_on_the_results": {"notes": ["By Löwdin's projections in the DFT code, In's p orbital along the axis of Vzz holds 0.94 electrons, and the two across it 0.91 each on average. These counts move charge from anions to cations, so they compare only between sites with like neighbours, and to about 0.03 electron. In our tests an imbalance of under 0.2 electron followed the gradient poorly.", "At Sr1, Sr2, Sr3, Zn1, Zn2 and Zn3, a coarser mesh of k-points may change the gradient by up to a quarter, or by 0.04 × 10²¹ V/m² where it is small.", "Where the asymmetry is near 1, Vzz's sign and axis say little.", "The remaining notes are on the crystal's structure and ground state.", "The magnetic order is undecided, since the lowest states are too close to rank with confidence.", "We don't give the energy above the hull, which is in doubt."]}, "run_times": {"this_property": ["r²SCAN single point with electric field gradients (18 atoms, 288 k-points, spin-polarised): 2.8 min on 16 vCPUs (Intel Xeon).", "r²SCAN single point with electric field gradients on a coarser k-mesh as a check (18 atoms, 5×5×5 k-mesh, spin-polarised): 2.4 min on 16 vCPUs (Intel Xeon).", "r²SCAN single point, 2 runs (18 atoms, 192 k-points, spin-polarised): 6.4 to 16 min each on 16 vCPUs (Intel Xeon).", "Together these used 7.2 vCPU-hours."]}}